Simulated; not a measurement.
{"formula": "NaLiAl4Si2O10(OH)2", "space_group": "C2", "property": "refractive index and optical absorption", "method": {"name": "r²SCAN by independent particles, moved to HSE06's gap, without excitons, local fields, phonons or spin–orbit coupling", "program": "dft", "known_error": "In our tests on 54 crystals with direct gaps over 1.2 eV, it missed the refractive index measured below the gap by 3% on average, while Abbe numbers were about a quarter too high, and absorption near the edge was often only half the measured."}, "notes": ["The onsets share the error of HSE06's gap. In our tests on 19 crystals other than halides to which it gave over 6 eV, HSE06 missed the measured gap, mostly an edge of absorption, by 0.65 eV on average, and was usually too narrow.", "The remaining notes are on the crystal's structure and ground state.", "The gap in r²SCAN is typically 20 to 30% too narrow, by our tests."], "values": {"refractive_index_at_long_wavelengths": 1.59, "electronic_permittivity": 2.53, "refractive_index_at_589_nm": 1.6, "birefringence_at_long_wavelengths": 0.003, "birefringence_at_589_nm": 0.004, "abbe_number": 83, "onset_of_direct_absorption_at_1_per_μm_eV": 7.55, "onset_above_band_gap_eV": 0.31, "onset_of_direct_absorption_at_10_per_μm_eV": 8.44, "direct_absorption_at_589_nm_per_μm": 0, "efficiency_of_an_ideal_solar_cell_0.5_μm_thick_by_direct_absorption_percent": 0.0}, "measured": ["Measured on NaLiAl4Si2O10(OH)2 (ephesite): refractive index 1.624 (at 589 nm, middle principal value).", "Measured on NaLiAl4Si2O10(OH)2 (ephesite): refractive index 1.625 (at 589 nm, greatest principal value)."], "structure": {"cell": {"a": 5.113, "b": 8.857, "c": 19.287, "beta": 95.16}, "sites": [["Na", "2a", 0, 0.0006, 0], ["Na", "2b", 0, 0.1739, 0.5], ["Li", "4c", 0.2408, 0.3411, 0.75], ["Al", "4c", 0.037, 0.5083, 0.6076], ["Al", "4c", 0.0401, 0.3354, 0.1075], ["Al", "4c", 0.2426, 0.5022, 0.25], ["Al", "4c", 0.246, 0.6727, 0.75], ["H", "4c", 0.0422, 0.0045, 0.1515], ["H", "4c", 0.0537, 0.1681, 0.6515], ["Si", "4c", 0.0322, 0.6665, 0.1064], ["Si", "4c", 0.0437, 0.8389, 0.6064], ["O", "4c", 0.0492, 0.5241, 0.699], ["O", "4c", 0.0474, 0.6552, 0.1931], ["O", "4c", 0.0511, 0.0173, 0.2013], ["O", "4c", 0.0559, 0.1573, 0.7013], ["O", "4c", 0.0969, 0.8381, 0.6931], ["O", "4c", 0.1034, 0.3367, 0.199], ["O", "4c", 0.1457, 0.5098, 0.078], ["O", "4c", 0.1491, 0.6804, 0.5777], ["O", "4c", 0.2053, 0.8091, 0.0846], ["O", "4c", 0.2081, 0.9782, 0.5775], ["O", "4c", 0.2276, 0.1888, 0.0772], ["O", "4c", 0.2321, 0.3579, 0.5847]], "relaxed_in": "r²SCAN", "starting_structure": "a calculated one from the Open Quantum Materials Database"}, "ground_state": {"method": "r²SCAN", "program": "dft", "energy_above_hull_meV_per_atom": 0, "magnetic_order": "none"}, "notes_on_the_results": {"notes": ["Every transition is moved up by 1.10 eV, which makes the least direct gap 7.26 eV, as in HSE06. That is also its band gap, to within 0.02 eV.", "The transition across r²SCAN's least direct gap, at Γ, is forbidden or nearly so: its Kane energy 2|p|²/m is under 0.01 eV. The first transition at that point whose mean Kane energy is 1 eV or more lies 0.29 eV higher.", "Some polarisation reaches 1 per μm at 7.52 eV, and at 7.73 eV all of them do, a spread of 0.21 eV. The first polarisation lies nearly perpendicular to the bc plane and the last at 13° from c, 80° apart.", "Up to 14 eV, the mean ε₂, smoothed by 0.1 eV, has a peak of 2.7 at 12.1 eV."]}, "run_times": {"this_property": ["HSE06 single point with band energies (44 atoms, 15 k-points, bands at 6 k-points): 1.8 min on 16 vCPUs (Intel Xeon).", "r²SCAN single point with independent-particle optics (44 atoms, 48 k-points, 219 bands, k·p interpolation between the k-points): 45 s on 16 vCPUs (Intel Xeon).", "r²SCAN single point with independent-particle optics (44 atoms, 48 k-points, 1 k-point for the optics, 77 empty bands): 40 s on 16 vCPUs (Intel Xeon).", "Together these used 51 vCPU-minutes."]}}